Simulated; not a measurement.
{"formula": "Cd2GeSiP4", "space_group": "I-4", "property": "quasiparticle band gap", "method": {"name": "G₀W₀ from r²SCAN, without phonons or spin–orbit coupling, but for the values that name the coupling", "program": "dft", "known_error": "In our tests on 44 semiconductors without heavy atoms, none an oxide, G₀W₀ from r²SCAN missed the measured band gap by 0.15 eV on average, and was more often too wide."}, "notes": ["Those differ slightly, which adds to the error of any difference between the runs, and can by itself fail a check.", "For the gap with spin–orbit coupling, each band edge is moved as the coupling moves it in r²SCAN.", "The DFT code gives the quasiparticle levels, and our own scripts extrapolate them in plane waves and k-points and interpolate them onto a denser mesh of k-points.", "Coordinates of k are in the reciprocal axes of the conventional cell."], "caution": "Some of these results are doubtful; see the notes after them.", "structure": {"cell": {"a": 5.728, "c": 10.65}, "sites": [["Cd", "2a", 0, 0, 0], ["Cd", "2c", 0, 0.5, 0.25], ["Ge", "2b", 0, 0, 0.5], ["Si", "2d", 0, 0.5, 0.75], ["P", "8g", 0.2101, 0.2561, 0.628]], "relaxed_in": "r²SCAN", "starting_structure": "a calculated one from the Open Quantum Materials Database"}, "values": {"band_gap_eV": 2.16, "gap_type": "indirect, but nearly direct", "valence_top_at": "Γ", "conduction_bottom_at": "zone-boundary point k = (0.5, 0.5, 0)", "least_direct_gap_eV": 2.2, "least_direct_gap_at": "Γ", "numerical_error_eV": 0.06, "quasiparticle_weight_at_valence_top": 0.77, "quasiparticle_weight_at_conduction_bottom": 0.78, "gap_between_the_same_states_in_r²SCAN_eV": 1.62, "gap_between_the_same_states_with_bare_exchange_eV": 7.2, "band_gap_with_spin_orbit_eV": 2.15, "least_direct_gap_with_spin_orbit_eV": 2.2}, "ground_state": {"method": "r²SCAN", "program": "dft", "energy_above_hull_meV_per_atom": 0, "band_gap_eV": 1.62, "magnetic_order": "none"}, "notes_on_the_results": {"notes": ["Other k-points, in another valley or along a flat band, lie so near an edge in energy that whether the gap is direct is too close to tell. Taken at face value, the conduction band is 0.05 eV higher at Γ than at the zone-boundary point k = (0.5, 0.5, 0).", "On 32 k-points, with the screening and the empty bands cut off at 100 eV, G₀W₀'s gap is an unconverged 2.12 eV. Extrapolating the mesh, from 16 and 32 points, changes that by +0.04 eV. Extrapolating the basis, by runs with harder PAW files and cutoffs of up to 260 eV on a coarser mesh, and by a remainder that is fitted to higher cutoffs in small cells, changes it by −0.01 eV. The numerical error is about ±0.06 eV, mostly from the basis.", "Spin–orbit coupling changes r²SCAN's gap by under 0.02 eV."]}, "run_times": {"this_property": ["G₀W₀@r²SCAN quasiparticle energies with their ground state, 3 runs (8 atoms, 436 bands, 100 eV screening cutoff): from 10 s (4 k-points) to 37 s (32 k-points) on 4 vCPUs (AMD EPYC), summing to 62 s.", "G₀W₀@r²SCAN quasiparticle energies with their ground state, 3 runs (8 atoms, 4 k-points): from 42 s (466 bands, 105 eV screening cutoff) to 8.1 min (1,702 bands, 260 eV screening cutoff) on 4 vCPUs (AMD EPYC), summing to 11 min.", "r²SCAN single point with band energies (8 atoms, 4×4×4 k-mesh, bands at 6 k-points): 7 s on 4 vCPUs (AMD EPYC).", "r²SCAN+SOC single point with band energies (8 atoms, 4×4×4 k-mesh, with a search for the band edges over many further k-points): 12 s on 16 vCPUs (AMD EPYC).", "Together these used 50 vCPU-minutes."]}}